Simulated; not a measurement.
{"formula": "Tl3Tb2ErSe6", "space_group": "C2/m", "property": "effective masses", "method": {"name": "r²SCAN+rVV10 without spin–orbit coupling or phonons, as the bare bands' conductivity masses, averaged over each edge's carriers at 300 K", "program": "Our DFT code and BoltzTraP2 26.3.1", "known_error": "We have no test with 4f electrons in the core, and in our tests against HSE06 with spin–orbit coupling, r²SCAN's mean masses were 8% off for the electrons of 12 semiconductors and 13% off for the holes of nine, which were mostly too light."}, "notes": ["A carrier's mass is the harmonic mean over directions.", "The distance to the next band is the least at one k-point, among the states within 0.1 eV of the edge.", "Spin–orbit coupling on its heavy atoms can change the masses markedly.", "Real 4f levels, which are left out, can lie within the gap, and then take the place of a band edge.", "Coordinates of k are in the reciprocal axes of the conventional cell.", "The remaining notes are on the crystal's structure and ground state.", "Tb and Er are calculated as trivalent, with their 4f electrons held in the core, so those moments and levels are left out. Their PAW files are pslibrary's, regenerated with an added f projector that was set by agreement with VASP.", "The gap in r²SCAN+rVV10 is typically 20 to 30% too narrow, by our tests.", "The ground state's values with spin–orbit coupling are our DFT code's without it, plus the changes that VASP finds in r²SCAN, since our DFT code can't add it with our PAW files that hold 4f electrons in the core."], "values": {"electron_mass_mₑ": 0.73, "electron_masses_by_direction_mₑ": {"along a": 0.52, "along b": 0.54, "normal to the ab plane": 2.8}, "electron_density_of_states_mass_mₑ": 3.2, "effective_density_of_conduction_states_at_300_K_per_cm3": 1.5e+20, "conduction_bottom_at": "near k = (0.55, 0.34, −0.44)", "distance_to_the_next_conduction_band_eV": 0.02, "hole_mass_mₑ": 0.28, "hole_masses_by_direction_mₑ": {"normal to the ab plane": 0.16, "along b": 0.44, "along a": 0.44}, "hole_density_of_states_mass_mₑ": 0.3, "effective_density_of_valence_states_at_300_K_per_cm3": 4.2e+18, "valence_top_at": "zone-boundary point k = (0, 0, 0.5)", "distance_to_the_next_valence_band_eV": 1.01}, "structure": {"cell": {"a": 7.152, "b": 12.388, "c": 8.055, "beta": 107.22}, "sites": [["Tl", "2a", 0, 0, 0], ["Tl", "4g", 0, 0.3325, 0], ["Tb", "4h", 0, 0.1666, 0.5], ["Er", "2d", 0, 0.5, 0.5], ["Se", "4i", 0.239, 0, 0.7064], ["Se", "8j", 0.2335, 0.3351, 0.7055]], "relaxed_in": "r²SCAN+rVV10", "starting_structure": "a calculated one from the Alexandria database"}, "ground_state": {"method": "r²SCAN+rVV10", "program": "our DFT code", "energy_above_hull_meV_per_atom": 0, "magnetic_order_without_4f_moments": "none"}, "run_times": {"this_property": ["Our DFT code, r²SCAN+rVV10 single point with band energies, 6 runs (12 atoms, 30 k-points): from 9 s (bands at 55 k-points) to 35 s (bands at 277 k-points) on 16 vCPUs (Intel Xeon), summing to 2.4 min.", "Our DFT code, r²SCAN+rVV10 single point with band energies (12 atoms, 30 k-points, bands at 1 k-point): 17 s on 4 vCPUs (Intel Xeon).", "BoltzTraP2, band interpolation and Boltzmann transport (12 atoms, 5 bands, 677 irreducible k-points): 27 s on 4 vCPUs (AMD EPYC).", "Together these used 42 vCPU-minutes."]}}